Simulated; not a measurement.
{"formula": "C4H7InO5", "space_group": "Cmcm", "property": "infrared spectrum", "method": {"name": "r²SCAN+rVV10, from the harmonic vibrations at Γ and the Born charges, with the response to a field in r²SCAN", "program": "dft", "known_error": "In our tests of r²SCAN on 200 measured infrared and Raman lines of 41 crystals, half of the frequencies were within 1.6% and nine in ten within 7%, soft ones worst, but no intensity was compared with a measurement."}, "notes": ["By symmetry, the optical modes are 14Ag + 14B1g + 9B2g + 11B3g, seen in Raman spectra alone; 12B1u + 15B2u + 14B3u, seen in infrared spectra alone; and 10Au, seen in neither.", "Only a few kinds of bond are examined in naming a mode's motion, so it may also stretch others.", "The lines are at their harmonic, transverse frequencies, and a negative one is imaginary. Stability away from Γ wasn't calculated. Intensities are areas, averaged over directions and for a mole of the formula as it's written. A relative one has the largest as 100, and is null where symmetry forbids the line. Brackets give the direction of the field that is absorbed. Only the main shares of the kinetic energy are given.", "Harmonic stretches of bonds to H lie several per cent above the real ones.", "The remaining notes are on the crystal's structure and ground state.", "The gap in r²SCAN+rVV10 is typically 20 to 30% too narrow, by our tests."], "structure": {"cell": {"a": 14.525, "b": 6.527, "c": 7.29}, "sites": [["In", "4a", 0, 0, 0], ["H", "4c", 0, 0.3067, 0.25], ["H", "8g", 0.1811, 0.4272, 0.25], ["H", "16h", 0.2542, 0.4045, 0.6272], ["C", "8g", 0.1355, 0.7337, 0.25], ["C", "8g", 0.2122, 0.5799, 0.25], ["O", "4c", 0, 0.1596, 0.25], ["O", "16h", 0.1056, 0.2088, 0.5955]], "relaxed_in": "r²SCAN+rVV10", "starting_structure": "a measured one from the Crystallography Open Database"}, "values": {"infrared_active_lines": 41, "strongest_line_cm-1": null, "as_calculated_for_the_unstable_structure": {"strongest_line_cm-1": 1558, "its_intensity_km_per_mol": 2241, "total_intensity_km_per_mol": 5100, "highest_polar_longitudinal_frequency_cm-1": 3845, "lines": [{"frequency_cm-1": -183, "symmetry": "B1g", "relative_intensity": null, "raman_active": true, "kinetic_energy": "H 81%", "motion": "turns OH groups"}, {"frequency_cm-1": -175, "symmetry": "B3u (∥ a)", "relative_intensity": 7, "raman_active": false, "kinetic_energy": "H 82%", "motion": "turns OH groups"}, {"frequency_cm-1": -88, "symmetry": "B2g", "relative_intensity": null, "raman_active": true, "kinetic_energy": "H 94%", "motion": "bends C₂H₃O₂ groups"}, {"frequency_cm-1": -54, "symmetry": "Au", "relative_intensity": null, "raman_active": false, "kinetic_energy": "H 42%, C 22%, In 18%"}, {"frequency_cm-1": -24, "symmetry": "B2g", "relative_intensity": null, "raman_active": true, "kinetic_energy": "O 96%", "motion": "turns C₂H₃O₂ groups"}, {"frequency_cm-1": 50, "symmetry": "B1u (∥ c)", "relative_intensity": 0, "raman_active": false, "kinetic_energy": "In 55%, O 30%"}, {"frequency_cm-1": 75, "symmetry": "B1g", "relative_intensity": null, "raman_active": true, "kinetic_energy": "O 81%, C 15%", "motion": "shifts C₂H₃O₂ groups"}, {"frequency_cm-1": 84, "symmetry": "B2u (∥ b)", "relative_intensity": 0, "raman_active": false, "kinetic_energy": "C 63%, H 18%"}, {"frequency_cm-1": 95, "symmetry": "Au", "relative_intensity": null, "raman_active": false, "kinetic_energy": "O 71%"}, {"frequency_cm-1": 102, "symmetry": "Ag", "relative_intensity": null, "raman_active": true, "kinetic_energy": "C 73%, H 18%", "motion": "shifts C₂H₃O₂ groups"}, {"frequency_cm-1": 111, "symmetry": "B3u (∥ a)", "relative_intensity": 0, "raman_active": false, "kinetic_energy": "O 67%, C 23%", "motion": "shifts C₂H₃O₂ groups"}, {"frequency_cm-1": 117, "symmetry": "B3g", "relative_intensity": null, "raman_active": true, "kinetic_energy": "O 61%, C 27%", "motion": "shifts C₂H₃O₂ groups"}, {"frequency_cm-1": 118, "symmetry": "Au", "relative_intensity": null, "raman_active": false, "kinetic_energy": "O 76%, In 22%", "motion": "turns C₂H₃O₂ groups"}, {"frequency_cm-1": 121, "symmetry": "B1g", "relative_intensity": null, "raman_active": true, "kinetic_energy": "C 61%, H 22%, O 17%"}, {"frequency_cm-1": 122, "symmetry": "B2g", "relative_intensity": null, "raman_active": true, "kinetic_energy": "O 71%, C 25%", "motion": "shifts C₂H₃O₂ groups"}, {"frequency_cm-1": 132, "symmetry": "B1u (∥ c)", "relative_intensity": 3, "raman_active": false, "kinetic_energy": "O 75%, In 21%", "motion": "turns C₂H₃O₂ groups"}, {"frequency_cm-1": 139, "symmetry": "B1u (∥ c)", "relative_intensity": 1, "raman_active": false, "kinetic_energy": "H 67%, O 20%"}, {"frequency_cm-1": 144, "symmetry": "Au", "relative_intensity": null, "raman_active": false, "kinetic_energy": "In 39%, H 28%, O 25%"}, {"frequency_cm-1": 146, "symmetry": "B3u (∥ a)", "relative_intensity": 0, "raman_active": false, "kinetic_energy": "C 48%, O 28%, H 19%", "motion": "turns C₂H₃O₂ groups"}, {"frequency_cm-1": 149, "symmetry": "B1u (∥ c)", "relative_intensity": 2, "raman_active": false, "kinetic_energy": "O 37%, In 27%, H 26%"}, {"frequency_cm-1": 159, "symmetry": "B3g", "relative_intensity": null, "raman_active": true, "kinetic_energy": "O 68%, H 22%", "motion": "turns C₂H₃O₂ groups"}, {"frequency_cm-1": 170, "symmetry": "B1g", "relative_intensity": null, "raman_active": true, "kinetic_energy": "O 72%, H 21%", "motion": "shifts OH groups"}, {"frequency_cm-1": 173, "symmetry": "B2u (∥ b)", "relative_intensity": 0, "raman_active": false, "kinetic_energy": "In 47%, O 40%"}, {"frequency_cm-1": 180, "symmetry": "B3g", "relative_intensity": null, "raman_active": true, "kinetic_energy": "O 59%, H 31%", "motion": "turns C₂H₃O₂ groups"}, {"frequency_cm-1": 186, "symmetry": "B2g", "relative_intensity": null, "raman_active": true, "kinetic_energy": "C 42%, O 33%, H 25%", "motion": "turns C₂H₃O₂ groups"}, {"frequency_cm-1": 189, "symmetry": "B2u (∥ b)", "relative_intensity": 2, "raman_active": false, "kinetic_energy": "O 46%, In 36%"}, {"frequency_cm-1": 189, "symmetry": "Ag", "relative_intensity": null, "raman_active": true, "kinetic_energy": "O 73%, C 19%", "motion": "turns C₂H₃O₂ groups"}, {"frequency_cm-1": 197, "symmetry": "B3u (∥ a)", "relative_intensity": 2, "raman_active": false, "kinetic_energy": "O 61%, H 16%"}, {"frequency_cm-1": 226, "symmetry": "B1u (∥ c)", "relative_intensity": 0, "raman_active": false, "kinetic_energy": "C 33%, In 26%, H 25%", "motion": "turns C₂H₃O₂ groups"}, {"frequency_cm-1": 253, "symmetry": "B1g", "relative_intensity": null, "raman_active": true, "kinetic_energy": "O 47%, C 46%", "motion": "shifts C₂H₃O₂ groups"}, {"frequency_cm-1": 272, "symmetry": "B3g", "relative_intensity": null, "raman_active": true, "kinetic_energy": "H 59%, C 26%"}, {"frequency_cm-1": 276, "symmetry": "Au", "relative_intensity": null, "raman_active": false, "kinetic_energy": "H 40%, C 34%"}, {"frequency_cm-1": 284, "symmetry": "Ag", "relative_intensity": null, "raman_active": true, "kinetic_energy": "O 50%, C 44%", "motion": "shifts C₂H₃O₂ groups"}, {"frequency_cm-1": 315, "symmetry": "B2u (∥ b)", "relative_intensity": 3, "raman_active": false, "kinetic_energy": "In 33%, C 32%, O 30%", "motion": "shifts C₂H₃O₂ groups"}, {"frequency_cm-1": 320, "symmetry": "B3u (∥ a)", "relative_intensity": 7, "raman_active": false, "kinetic_energy": "C 32%, O 30%, In 29%", "motion": "shifts C₂H₃O₂ groups"}, {"frequency_cm-1": 383, "symmetry": "Ag", "relative_intensity": null, "raman_active": true, "kinetic_energy": "O 90%", "motion": "shifts OH groups"}, {"frequency_cm-1": 438, "symmetry": "B2u (∥ b)", "relative_intensity": 3, "raman_active": false, "kinetic_energy": "O 69%, In 26%", "motion": "shifts OH groups"}, {"frequency_cm-1": 478, "symmetry": "B3g", "relative_intensity": null, "raman_active": true, "kinetic_energy": "O 75%, H 21%", "motion": "shifts OH groups"}, {"frequency_cm-1": 526, "symmetry": "B1u (∥ c)", "relative_intensity": 5, "raman_active": false, "kinetic_energy": "O 72%, H 16%", "motion": "shifts OH groups"}, {"frequency_cm-1": 533, "symmetry": "B2g", "relative_intensity": null, "raman_active": true, "kinetic_energy": "O 62%, H 22%, C 16%", "motion": "bends C₂H₃O₂ groups"}, {"frequency_cm-1": 546, "symmetry": "B1u (∥ c)", "relative_intensity": 1, "raman_active": false, "kinetic_energy": "O 62%, H 20%", "motion": "bends C₂H₃O₂ groups"}, {"frequency_cm-1": 547, "symmetry": "Au", "relative_intensity": null, "raman_active": false, "kinetic_energy": "O 59%, H 23%, C 16%", "motion": "bends C₂H₃O₂ groups"}, {"frequency_cm-1": 560, "symmetry": "B3g", "relative_intensity": null, "raman_active": true, "kinetic_energy": "O 66%, H 20%", "motion": "bends C₂H₃O₂ groups"}, {"frequency_cm-1": 617, "symmetry": "B1g", "relative_intensity": null, "raman_active": true, "kinetic_energy": "C 50%, H 33%, O 17%", "motion": "bends C₂H₃O₂ groups"}, {"frequency_cm-1": 618, "symmetry": "B3u (∥ a)", "relative_intensity": 0, "raman_active": false, "kinetic_energy": "C 50%, H 32%, O 18%", "motion": "bends C₂H₃O₂ groups"}, {"frequency_cm-1": 625, "symmetry": "B2u (∥ b)", "relative_intensity": 2, "raman_active": false, "kinetic_energy": "C 47%, H 31%, O 22%", "motion": "bends C₂H₃O₂ groups"}, {"frequency_cm-1": 627, "symmetry": "Ag", "relative_intensity": null, "raman_active": true, "kinetic_energy": "C 46%, H 29%, O 25%", "motion": "bends C₂H₃O₂ groups"}, {"frequency_cm-1": 658, "symmetry": "B1g", "relative_intensity": null, "raman_active": true, "kinetic_energy": "O 62%, C 30%", "motion": "bends C₂H₃O₂ groups"}, {"frequency_cm-1": 660, "symmetry": "B3u (∥ a)", "relative_intensity": 4, "raman_active": false, "kinetic_energy": "O 60%, C 32%", "motion": "bends C₂H₃O₂ groups"}, {"frequency_cm-1": 666, "symmetry": "B2u (∥ b)", "relative_intensity": 0, "raman_active": false, "kinetic_energy": "O 59%, C 32%", "motion": "bends C₂H₃O₂ groups"}, {"frequency_cm-1": 669, "symmetry": "Ag", "relative_intensity": null, "raman_active": true, "kinetic_energy": "O 57%, C 33%", "motion": "bends C₂H₃O₂ groups"}, {"frequency_cm-1": 831, "symmetry": "B1u (∥ c)", "relative_intensity": 14, "raman_active": false, "kinetic_energy": "H 81%, O 18%", "motion": "turns OH groups"}, {"frequency_cm-1": 842, "symmetry": "B3g", "relative_intensity": null, "raman_active": true, "kinetic_energy": "H 83%, O 17%", "motion": "turns OH groups"}, {"frequency_cm-1": 958, "symmetry": "B1g", "relative_intensity": null, "raman_active": true, "kinetic_energy": "O 51%, C 40%", "motion": "stretches C–C"}, {"frequency_cm-1": 962, "symmetry": "B3u (∥ a)", "relative_intensity": 0, "raman_active": false, "kinetic_energy": "O 51%, C 39%", "motion": "stretches C–C"}, {"frequency_cm-1": 963, "symmetry": "B2u (∥ b)", "relative_intensity": 0, "raman_active": false, "kinetic_energy": "O 51%, C 40%", "motion": "stretches C–C"}, {"frequency_cm-1": 965, "symmetry": "Ag", "relative_intensity": null, "raman_active": true, "kinetic_energy": "O 51%, C 40%", "motion": "stretches C–C"}, {"frequency_cm-1": 1039, "symmetry": "B1u (∥ c)", "relative_intensity": 1, "raman_active": false, "kinetic_energy": "H 65%, C 25%", "motion": "bends C₂H₃O₂ groups"}, {"frequency_cm-1": 1040, "symmetry": "B2g", "relative_intensity": null, "raman_active": true, "kinetic_energy": "H 65%, C 25%", "motion": "bends C₂H₃O₂ groups"}, {"frequency_cm-1": 1041, "symmetry": "Au", "relative_intensity": null, "raman_active": false, "kinetic_energy": "H 63%, C 25%", "motion": "bends C₂H₃O₂ groups"}, {"frequency_cm-1": 1048, "symmetry": "B3g", "relative_intensity": null, "raman_active": true, "kinetic_energy": "H 65%, C 25%", "motion": "bends C₂H₃O₂ groups"}, {"frequency_cm-1": 1061, "symmetry": "B1g", "relative_intensity": null, "raman_active": true, "kinetic_energy": "H 51%, C 46%", "motion": "bends C₂H₃O₂ groups"}, {"frequency_cm-1": 1069, "symmetry": "B2u (∥ b)", "relative_intensity": 2, "raman_active": false, "kinetic_energy": "H 53%, C 45%", "motion": "bends C₂H₃O₂ groups"}, {"frequency_cm-1": 1075, "symmetry": "B3u (∥ a)", "relative_intensity": 0, "raman_active": false, "kinetic_energy": "H 53%, C 45%", "motion": "bends C₂H₃O₂ groups"}, {"frequency_cm-1": 1078, "symmetry": "Ag", "relative_intensity": null, "raman_active": true, "kinetic_energy": "H 54%, C 43%", "motion": "bends C₂H₃O₂ groups"}, {"frequency_cm-1": 1370, "symmetry": "B2u (∥ b)", "relative_intensity": 0, "raman_active": false, "kinetic_energy": "H 77%, C 19%", "motion": "bends C₂H₃O₂ groups"}, {"frequency_cm-1": 1375, "symmetry": "Ag", "relative_intensity": null, "raman_active": true, "kinetic_energy": "H 79%, C 18%", "motion": "bends C₂H₃O₂ groups"}, {"frequency_cm-1": 1375, "symmetry": "B3u (∥ a)", "relative_intensity": 0, "raman_active": false, "kinetic_energy": "H 74%, C 20%", "motion": "bends C₂H₃O₂ groups"}, {"frequency_cm-1": 1387, "symmetry": "B1g", "relative_intensity": null, "raman_active": true, "kinetic_energy": "H 68%, C 22%", "motion": "bends C₂H₃O₂ groups"}, {"frequency_cm-1": 1418, "symmetry": "B1u (∥ c)", "relative_intensity": 14, "raman_active": false, "kinetic_energy": "H 92%", "motion": "bends C₂H₃O₂ groups"}, {"frequency_cm-1": 1423, "symmetry": "B2u (∥ b)", "relative_intensity": 19, "raman_active": false, "kinetic_energy": "H 41%, C 38%, O 20%"}, {"frequency_cm-1": 1423, "symmetry": "B1g", "relative_intensity": null, "raman_active": true, "kinetic_energy": "C 45%, H 36%, O 20%"}, {"frequency_cm-1": 1429, "symmetry": "B2g", "relative_intensity": null, "raman_active": true, "kinetic_energy": "H 72%, C 19%", "motion": "bends C₂H₃O₂ groups"}, {"frequency_cm-1": 1437, "symmetry": "B3g", "relative_intensity": null, "raman_active": true, "kinetic_energy": "H 96%", "motion": "bends C₂H₃O₂ groups"}, {"frequency_cm-1": 1439, "symmetry": "B3u (∥ a)", "relative_intensity": 20, "raman_active": false, "kinetic_energy": "C 58%, O 28%", "motion": "stretches C–O symmetrically"}, {"frequency_cm-1": 1448, "symmetry": "Ag", "relative_intensity": null, "raman_active": true, "kinetic_energy": "C 63%, O 34%", "motion": "stretches C–O symmetrically"}, {"frequency_cm-1": 1453, "symmetry": "Au", "relative_intensity": null, "raman_active": false, "kinetic_energy": "H 93%", "motion": "bends C₂H₃O₂ groups"}, {"frequency_cm-1": 1473, "symmetry": "B1g", "relative_intensity": null, "raman_active": true, "kinetic_energy": "H 74%, C 20%", "motion": "bends C₂H₃O₂ groups"}, {"frequency_cm-1": 1481, "symmetry": "B2u (∥ b)", "relative_intensity": 3, "raman_active": false, "kinetic_energy": "H 58%, C 30%", "motion": "bends C₂H₃O₂ groups"}, {"frequency_cm-1": 1492, "symmetry": "Ag", "relative_intensity": null, "raman_active": true, "kinetic_energy": "H 94%", "motion": "bends C₂H₃O₂ groups"}, {"frequency_cm-1": 1499, "symmetry": "B3u (∥ a)", "relative_intensity": 4, "raman_active": false, "kinetic_energy": "H 89%", "motion": "bends C₂H₃O₂ groups"}, {"frequency_cm-1": 1544, "symmetry": "B2g", "relative_intensity": null, "raman_active": true, "kinetic_energy": "C 55%, H 27%, O 18%", "motion": "stretches C–O antisymmetrically"}, {"frequency_cm-1": 1558, "symmetry": "B1u (∥ c)", "relative_intensity": 100, "raman_active": false, "kinetic_energy": "C 68%, O 25%", "motion": "stretches C–O antisymmetrically"}, {"frequency_cm-1": 1569, "symmetry": "Au", "relative_intensity": null, "raman_active": false, "kinetic_energy": "C 69%, O 24%", "motion": "stretches C–O antisymmetrically"}, {"frequency_cm-1": 1618, "symmetry": "B3g", "relative_intensity": null, "raman_active": true, "kinetic_energy": "C 69%, O 28%", "motion": "stretches C–O antisymmetrically"}, {"frequency_cm-1": 3032, "symmetry": "Ag", "relative_intensity": null, "raman_active": true, "kinetic_energy": "H 97%", "motion": "stretches C–H symmetrically"}, {"frequency_cm-1": 3032, "symmetry": "B2u (∥ b)", "relative_intensity": 0, "raman_active": false, "kinetic_energy": "H 97%", "motion": "stretches C–H symmetrically"}, {"frequency_cm-1": 3033, "symmetry": "B1g", "relative_intensity": null, "raman_active": true, "kinetic_energy": "H 97%", "motion": "stretches C–H symmetrically"}, {"frequency_cm-1": 3034, "symmetry": "B3u (∥ a)", "relative_intensity": 0, "raman_active": false, "kinetic_energy": "H 97%", "motion": "stretches C–H symmetrically"}, {"frequency_cm-1": 3115, "symmetry": "B2u (∥ b)", "relative_intensity": 0, "raman_active": false, "kinetic_energy": "H 92%", "motion": "stretches C–H antisymmetrically"}, {"frequency_cm-1": 3115, "symmetry": "B1g", "relative_intensity": null, "raman_active": true, "kinetic_energy": "H 92%", "motion": "stretches C–H antisymmetrically"}, {"frequency_cm-1": 3117, "symmetry": "Ag", "relative_intensity": null, "raman_active": true, "kinetic_energy": "H 92%", "motion": "stretches C–H antisymmetrically"}, {"frequency_cm-1": 3119, "symmetry": "B3u (∥ a)", "relative_intensity": 0, "raman_active": false, "kinetic_energy": "H 92%", "motion": "stretches C–H antisymmetrically"}, {"frequency_cm-1": 3153, "symmetry": "B2g", "relative_intensity": null, "raman_active": true, "kinetic_energy": "H 90%", "motion": "stretches C–H antisymmetrically"}, {"frequency_cm-1": 3155, "symmetry": "B1u (∥ c)", "relative_intensity": 0, "raman_active": false, "kinetic_energy": "H 90%", "motion": "stretches C–H antisymmetrically"}, {"frequency_cm-1": 3158, "symmetry": "B3g", "relative_intensity": null, "raman_active": true, "kinetic_energy": "H 90%", "motion": "stretches C–H antisymmetrically"}, {"frequency_cm-1": 3160, "symmetry": "Au", "relative_intensity": null, "raman_active": false, "kinetic_energy": "H 90%", "motion": "stretches C–H antisymmetrically"}, {"frequency_cm-1": 3843, "symmetry": "B2u (∥ b)", "relative_intensity": 4, "raman_active": false, "kinetic_energy": "H 94%", "motion": "stretches O–H"}, {"frequency_cm-1": 3843, "symmetry": "Ag", "relative_intensity": null, "raman_active": true, "kinetic_energy": "H 94%", "motion": "stretches O–H"}]}}, "ground_state": {"method": "r²SCAN+rVV10", "program": "dft", "energy_above_hull_meV_per_atom": 113, "magnetic_order": "none"}, "notes_on_the_results": {"notes": ["No line or strength counts as a value, since the structure is unstable.", "The Born charges, as means over directions and each element's atoms, are 3.31 for In, 0.10 for H, 0.73 for C and −1.39 for O. A line's dipole needn't follow from the mean Born charges, since their principal values run from 2.74 to 3.95 for In, from −0.57 to 2.98 for C and from −2.61 to −0.62 for O.", "An imaginary frequency means that in r²SCAN+rVV10 the crystal would distort along that vibration. Moving the atoms along the vibration at 183i cm⁻¹ would lower the space group to P2_1/m."]}, "run_times": {"this_property": ["r²SCAN+rVV10 finite-difference Γ-point phonons with their ground state (34 atoms, 36 k-points): 2.4 min on 16 vCPUs (AMD EPYC).", "r²SCAN DFPT permittivity and Born charges with their ground state (34 atoms, 36 k-points, further k-points of its own for the field's response): 13 s on 16 vCPUs (AMD EPYC).", "Together these used 41 vCPU-minutes."]}}